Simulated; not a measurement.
{"formula": "TmP5", "space_group": "P2_1/m", "property": "lattice thermal conductivity", "of": {"temperature_K": 300}, "method": {"name": "the phonons' Boltzmann equation with three-phonon, four-phonon and isotope scattering, and wave-like tunnelling between branches, on forces from r²SCAN", "program": "Our DFT code, phono3py 4.13 and FourPhonon 1.3, with our own scripts for the force constants", "known_error": "In our test of r²SCAN near 300 K on 44 crystals that are bonded in three dimensions, it lay typically 13% above single crystals' measured values and 50% above polycrystals', and one in ten was off by a factor of 2."}, "notes": ["The conductivity is a mean over directions, for the perfect lattice as it is at 0 K, whether or not that survives to this temperature.", "The force constants were fitted to the forces in 118 randomly displaced supercells, with Born charges found by perturbation theory in our DFT code with r²SCAN.", "The strongest bonds set the cubic forces' share, which says little of a loosely held atom.", "The carriers' medians are weighted by the heat that each mode carries, and that of the free path needn't be the product of the other two. These medians follow whichever modes still carry the heat, so more scattering can raise them.", "Branches are counted from the lowest at each wavevector.", "The phonons' mesh has 847 wavevectors, and a listed mode's share of the heat is that of all its equivalent wavevectors together. The modes nearest Γ also stand for the longer waves that the mesh misses, so their shares, and those of the lowest frequencies, depend on the mesh.", "Tunnelling between branches is in the conductivity, and is left out of the shares of the heat and of the medians.", "The grains' walls are taken to scatter every phonon. The values by axis within one grain include tunnelling.", "The 4f levels of Tm, which scatter phonons and hold heat in a real crystal, are left out.", "An element's sites are numbered in the order in which the structure lists them.", "Wavevectors q are in the reciprocal axes of the conventional cell.", "Our tests of these vibrations against measurement had no crystal with a partly filled 4f shell in the core.", "The remaining notes are on the crystal's structure and ground state.", "Tm is calculated as trivalent, with its 4f electrons held in the core, so their moment and levels are left out. Its PAW file is pslibrary's, regenerated with an added f projector that was set by agreement with VASP.", "Tm's empty 4f level may really lie below the conduction band, and narrow the gap."], "caution": "The crystal's structure or ground state is in some doubt; see the notes after the results.", "structure": {"cell": {"a": 4.926, "b": 9.335, "c": 5.314, "beta": 102.45}, "sites": [["Tm", "2e", 0.0014, 0.25, 0.3474], ["P", "2e", 0.275, 0.25, 0.8916], ["P", "4f", 0.285, 0.5286, 0.4041], ["P", "4f", 0.3841, 0.5929, 0.0437]], "relaxed_in": "r²SCAN", "starting_structure": "a calculated one from the Materials Project"}, "values": {"conductivity_W_per_m_K": 7.6, "conductivity_by_axis_W_per_m_K": {"a": 6.5, "b": 8.9, "c": 7.8}, "principal_conductivities_W_per_m_K": [5.9, 8.0, 8.9], "isotopically_pure_conductivity_W_per_m_K": 7.6, "conductivity_in_100_nm_grains_W_per_m_K": 4.1, "conductivity_by_axis_within_one_100_nm_grain_W_per_m_K": {"a": 3.2, "b": 5.1, "c": 4.0}, "frequency_below_which_heat_is_carried_in_100_nm_grains_cm-1": {"50%": 72, "90%": 179}, "percent_of_heat_by_the_lowest_three_branches_in_100_nm_grains": 56, "lattice_thermal_diffusivity_mm2_per_s": 4.3, "isochoric_heat_capacity_MJ_per_m3_K": 1.77, "heat_carriers": {"median_free_path_nm": 90, "median_speed_km_per_s": 2.9, "median_lifetime_ps": 25, "percent_of_heat_capacity_that_carries_half_the_heat": 0.72}, "frequency_below_which_heat_is_carried_cm-1": {"50%": 51, "90%": 137}, "percent_of_heat_by_frequency_cm-1": {"0 to 40": 35, "40 to 60": 25, "60 to 80": 15, "80 to 100": 8, "100 to 120": 3, "120 to 140": 5, "140 to 160": 2, "160 to 180": 2, "180 to 200": 1, "over 200": 4}, "percent_of_heat_by_branch": {"1": 25, "2": 26, "3": 24, "4": 4, "5": 4, "6": 2, "7 to 36": 15}, "modes_that_carry_the_most_heat": [{"branch": 3, "at": "q = (0, 1/7, 0)", "equivalent_wavevectors": 2, "frequency_cm-1": 32, "speed_km_per_s": 5.9, "lifetime_ps": 140, "percent_of_heat": 4.2}, {"branch": 2, "at": "q = (0, 1/7, 1/11)", "equivalent_wavevectors": 4, "frequency_cm-1": 30, "speed_km_per_s": 3.6, "lifetime_ps": 110, "percent_of_heat": 2.4}, {"branch": 3, "at": "q = (0, 0, 1/11)", "equivalent_wavevectors": 2, "frequency_cm-1": 34, "speed_km_per_s": 5.7, "lifetime_ps": 73, "percent_of_heat": 2.4}, {"branch": 3, "at": "q = (1/11, 0, 0)", "equivalent_wavevectors": 2, "frequency_cm-1": 31, "speed_km_per_s": 4.9, "lifetime_ps": 89, "percent_of_heat": 2.3}, {"branch": 2, "at": "q = (1/11, 0, −1/11)", "equivalent_wavevectors": 2, "frequency_cm-1": 26, "speed_km_per_s": 3.2, "lifetime_ps": 210, "percent_of_heat": 2.3}, {"branch": 3, "at": "q = (0, 1/7, 1/11)", "equivalent_wavevectors": 4, "frequency_cm-1": 43, "speed_km_per_s": 5.3, "lifetime_ps": 43, "percent_of_heat": 2.0}, {"branch": 2, "at": "q = (1/11, 1/7, 0)", "equivalent_wavevectors": 4, "frequency_cm-1": 27, "speed_km_per_s": 3.3, "lifetime_ps": 100, "percent_of_heat": 1.9}, {"branch": 1, "at": "q = (1/11, 1/7, −1/11)", "equivalent_wavevectors": 4, "frequency_cm-1": 29, "speed_km_per_s": 3.0, "lifetime_ps": 110, "percent_of_heat": 1.7}], "heat_capacity_weighted_anharmonic_linewidth_percent_of_frequency": 0.92, "cubic_forces_at_classical_thermal_displacements_percent_of_harmonic": 16, "four_phonon_percent_of_heat_carrying_phonons_scattering": 3, "tunnelling_percent_of_conductivity": 1}, "ground_state": {"method": "r²SCAN", "program": "our DFT code", "energy_above_hull_meV_per_atom": 0, "magnetic_order_without_4f_moments": "none"}, "notes_on_the_results": {"notes": ["The direction of the lowest principal value lies 20° from the normal to b and c.", "The conductivity would be 3% higher without four-phonon scattering, and unchanged in the relaxation-time approximation.", "Our own correction for the longest sound waves, which phono3py's mesh samples poorly, gives 14% of the conductivity.", "By the fitted force constants, the lowest optical mode at Γ is 79 cm⁻¹, moving the atoms mostly along a, with 97% of its kinetic energy on Tm; and the lowest mode of the waves that double the cell, at q = (0, 1/2, 0), is 51 cm⁻¹, with 58% of its kinetic energy on Tm and 42% on P (17% on P2 and 16% on P3). A mode can be low because its atoms are heavy, so these shares needn't show which atom is held most loosely.", "A separate calculation of its harmonic spectrum, by frozen waves, found no imaginary mode at its own wavevectors.", "The remaining notes are on the crystal's structure and ground state.", "In r²SCAN, a gap as narrow as this crystal's is often half the real one, or less."]}, "run_times": {"this_property": ["Drawing of randomly displaced supercells: 2 s on 4 vCPUs (Intel Xeon).", "Our DFT code, r²SCAN single point, 122 runs: from 10 s (36 atoms, 3×3×3 k-mesh) to 58 s (60 atoms, 48 k-points) on 16 vCPUs, summing to 43 min.", "Our DFT code, r²SCAN DFPT permittivity and Born charges with their ground state (12 atoms, 108 k-points, 192-point k-mesh for the field's response in a reduced basis, 1,320-point k-mesh for the sum of the electric susceptibility): 2.3 min on 16 vCPUs (AMD EPYC).", "phono3py and FourPhonon, phonon Boltzmann transport with three-phonon scattering and randomly sampled four-phonon processes, after a fit of force constants to given forces (12 atoms, 847 three-phonon q-points): 6.0 min on 16 vCPUs (AMD EPYC).", "Together these used 14 vCPU-hours."]}}